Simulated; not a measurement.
{"material": "amorphous SiO₂/largely crystalline HfO₂ with an oxide layer of 50% Ca and 50% La, at 3.6×10¹⁴ cations/cm²", "family": "thinner and thicker dipole layers between amorphous silica and largely crystalline hafnia", "design": {"dopant": "Ca", "codopant": "La", "share": 50, "cations": 4}, "added_cations_1e14_per_cm2": {"Ca": 1.81, "La": 1.81}, "method": "Learned potentials made this structure. NEP89 quenched the two films, and PET-MAD relaxed them, and then, with every mass set to 25 u, melted the middle of the stack at 5000 K, held it at 3200 K for 4.5 ps, cooled it to 1400 K in 9 ps and then to 100 K, and relaxed it. r²SCAN at 500 eV (PAW, Γ point, dipole correction) then relaxed it for up to 12 steps, towards 0.12 eV/Å. Atoms tagged 0 stayed where the potentials put them, and those tagged 2 moved as one body. The undoped stacks' and crystalline oxides' values were calculated beforehand in the DFT code, with the same PAW files. A threshold shift is the vacuum step of a blank, which is the same stack with a layer of HfO₂, less this stack's. The blank's layer has as many cations as this one. What HSE06 adds to the blank is taken from a blank with eight. No cell was tested for whether bonds still join the silica to the hafnia.", "check_against_measurements": "At this dose the method failed its check. With La, Al and Y, mean shifts from the blank were 0.165 V off, where predicting no shift gives 0.166, though the three came out in the measured order. From the stack with no layer, which wasn't the check's zero, they were 0.05 V off. The measured values were interpolated or scaled from other doses, and the other elements and quantities are unchecked at this one. No measured shift was compared for Ca. Measured with La alone, in other stacks: −55 mV for each 10¹⁴/cm² (Suarez-Segovia et al., IEEE Electron Device Letters), and −0.35 V from a cap of unknown dose (Sato et al., VLSI Symposium 2008).", "limits": "There is no silicon channel, gate metal or fixed charge, and the layer was put at the interface by hand. The potentials have no explicit long-range electrostatics. PET-MAD's energies favour large dipoles more than r²SCAN's do, so it probably exaggerates differences between layers. The slab's free faces can set its gap. The melt's height is fixed by an assumed volume for each oxide, which the added thickness mostly repeats.", "note": "This is one small glass. Its step scatters from glass to glass by 0.6 to 1.2 V, depending on the layer, so only the mean of many is a prediction. A state's shares are as the DFT code divides it among the atoms, and another division would give other shares.", "zero_of_the_shifts": "The blank only adds HfO₂ to HfO₂, which should shift nothing, yet its vacuum step lies 0.21 ± 0.05 V from that of the stack with no layer, for an unknown cause. So the zero of these shifts is unsure by about that much, and those from the blank were mostly more negative than the measured ones.", "threshold_shift_of_all_cells_V": {"mean": -0.35, "standard_error": 0.078, "cells": 127, "mean_from_the_stack_with_no_layer": -0.136}, "r2SCAN": {"vacuum_step_hafnia_less_silica_eV": -1.702, "slab_gap_eV": 3.634, "highest_filled_state_shares": {"O": 0.95, "Si": 0.03, "Hf": 0.0, "La": 0.0, "Ca": 0.02}, "lowest_empty_state_shares": {"O": 0.38, "Si": 0.02, "Hf": 0.6, "La": 0.0, "Ca": 0.0}, "threshold_shift_V": 0.159, "largest_force_left_eV_per_angstrom": 0.109, "dopants": {"Ca": {"effective_coordination_number": 5.82, "oxygen_bond_angstrom": 2.426, "share_of_its_oxygens_on_Si": 0.82, "share_of_its_oxygens_on_Hf": 0.45}, "La": {"effective_coordination_number": 4.67, "oxygen_bond_angstrom": 2.419, "share_of_its_oxygens_on_Si": 0.36, "share_of_its_oxygens_on_Hf": 0.82}}, "Si_O_Si_bridges": 39, "oxygens_on_one_Si": 18, "O_O_bonds": 0}, "structure_from_the_learned_potentials": {"cell_angstrom": [10.5, 10.5, 28.0], "elements": "O Si Si Si O O O Si O O O O O O O Si O O Si Si O O Si O O Si O O Si O Si O Si O Si O O O Si O O O O O Si Si O O O Si O O O O Si O O Si O O O O O Si O Si O Si Si Si O O O O O Hf O Hf O O Hf Hf Hf Hf Hf O O O Hf O O O O Hf O Hf O O O O O O O O O O O O O Hf O Hf Hf O Hf Hf O O O O Hf Hf O O O Hf O O Hf O Hf Hf Hf O O O Hf O O O O Hf O O La O La O Ca O O O Ca", "tags": "111010100110101011000100100011101000011111101111011010101000010100111010111121111111212121222221221212221222122122211111211122211122221122122121111111111", "positions_angstrom": [[7.256, 7.054, 13.634], [7.426, 9.432, 10.396], [2.476, 6.393, 10.631], [6.634, 8.382, 7.538], [8.098, 2.569, 19.086], [3.826, 2.789, 8.853], [7.684, 8.066, 11.22], [9.465, 2.589, 8.306], [0.504, 2.255, 7.842], [0.171, 3.49, 11.923], [2.166, 7.575, 9.503], [0.215, 10.23, 7.8], [5.292, 8.196, 12.292], [9.564, 5.928, 6.118], [6.356, 10.339, 11.241], [0.152, 10.073, 6.164], [1.978, 1.866, 13.259], [8.076, 4.276, 10.928], [8.408, 1.641, 5.869], [4.251, 2.934, 7.313], [5.741, 6.997, 7.54], [2.364, 6.662, 16.189], [5.97, 5.375, 7.461], [7.142, 5.053, 6.397], [9.036, 4.726, 13.405], [5.689, 0.572, 6.131], [8.088, 7.968, 6.995], [10.138, 7.206, 8.429], [9.91, 0.768, 10.599], [0.862, 5.853, 10.52], [6.542, 4.636, 10.523], [8.391, 1.663, 7.504], [3.831, 3.653, 10.229], [6.766, 9.087, 8.98], [2.854, 0.858, 6.177], [1.548, 0.157, 5.505], [4.211, 0.313, 5.461], [0.957, 0.634, 10.022], [0.511, 7.347, 9.777], [7.304, 3.055, 15.279], [5.337, 3.569, 10.91], [8.205, 0.227, 14.184], [3.51, 5.25, 10.099], [4.683, 4.481, 7.014], [1.619, 5.174, 16.339], [6.64, 7.273, 12.184], [6.152, 5.921, 11.43], [9.412, 2.173, 9.884], [3.076, 2.492, 6.252], [6.744, 3.507, 19.059], [10.138, 0.559, 12.218], [6.43, 4.784, 8.897], [0.027, 8.32, 10.916], [9.149, 4.119, 7.909], [9.024, 3.717, 12.144], [2.651, 0.53, 7.787], [2.589, 7.027, 12.094], [9.586, 7.378, 6.896], [9.504, 0.503, 5.47], [8.792, 3.213, 5.47], [6.974, 1.133, 5.28], [2.663, 2.967, 11.083], [6.045, 9.573, 6.625], [5.238, 9.805, 12.289], [5.433, 1.809, 7.168], [8.686, 4.574, 6.416], [8.767, 10.253, 10.126], [9.219, 1.244, 13.427], [1.733, 3.213, 12.403], [1.196, 0.878, 8.421], [4.688, 2.187, 14.713], [10.424, 8.464, 5.998], [8.729, 10.464, 18.611], [5.234, 2.905, 18.952], [1.16, 5.282, 17.938], [9.166, 3.832, 15.337], [10.14, 1.288, 20.904], [10.101, 1.726, 18.483], [4.777, 7.57, 18.944], [7.116, 4.91, 18.387], [6.737, 9.784, 18.378], [9.582, 5.939, 18.021], [1.337, 8.611, 15.731], [6.574, 1.247, 15.045], [6.64, 5.067, 22.293], [1.288, 7.724, 19.158], [4.891, 9.019, 22.657], [0.992, 0.134, 18.876], [4.891, 7.651, 21.187], [8.558, 5.675, 16.388], [3.135, 3.816, 20.707], [6.639, 6.534, 20.898], [10.143, 3.816, 20.71], [10.139, 5.065, 22.296], [3.137, 1.287, 20.902], [10.222, 9.045, 18.481], [4.887, 3.769, 22.658], [1.392, 9.015, 22.659], [4.041, 5.29, 18.236], [10.138, 6.535, 20.903], [9.982, 2.173, 14.479], [1.392, 3.768, 22.67], [1.389, 0.958, 22.72], [8.389, 0.962, 22.718], [2.748, 3.992, 16.319], [8.386, 6.213, 22.716], [6.646, 3.814, 20.71], [4.89, 0.96, 22.712], [1.338, 2.672, 19.1], [4.89, 2.4, 21.186], [6.647, 9.064, 20.704], [3.452, 0.777, 13.897], [1.389, 7.65, 21.184], [1.388, 6.212, 22.717], [8.39, 7.652, 21.185], [2.909, 7.002, 18.247], [5.022, 10.413, 19.029], [0.454, 5.013, 15.284], [9.862, 3.063, 17.116], [2.853, 8.903, 17.366], [10.14, 10.312, 22.29], [3.092, 10.411, 18.671], [3.276, 1.552, 17.646], [10.302, 7.476, 17.031], [3.141, 6.536, 20.902], [6.642, 10.315, 22.289], [10.142, 9.064, 20.703], [8.732, 7.495, 19.041], [5.905, 6.358, 17.644], [2.352, 4.462, 13.22], [1.389, 2.403, 21.193], [8.392, 2.404, 21.191], [3.139, 10.312, 22.289], [8.395, 3.77, 22.668], [0.202, 7.966, 14.238], [8.318, 2.284, 12.506], [3.138, 5.064, 22.294], [6.643, 1.286, 20.899], [0.064, 9.845, 16.586], [4.891, 6.212, 22.72], [8.393, 9.018, 22.66], [3.123, 3.395, 18.313], [3.139, 9.064, 20.702], [5.471, 10.416, 13.798], [8.478, 7.965, 15.216], [3.726, 10.379, 12.071], [4.409, 4.502, 14.479], [2.424, 9.764, 14.546], [1.615, 9.14, 12.165], [5.334, 5.901, 15.883], [6.605, 0.413, 16.76], [6.823, 8.132, 17.209], [0.597, 6.022, 13.025]]}, "structure_after_r2SCAN": {"cell_angstrom": [10.5, 10.5, 28.0], "elements": "O Si Si Si O O O Si O O O O O O O Si O O Si Si O O Si O O Si O O Si O Si O Si O Si O O O Si O O O O O Si Si O O O Si O O O O Si O O Si O O O O O Si O Si O Si Si Si O O O O O Hf O Hf O O Hf Hf Hf Hf Hf O O O Hf O O O O Hf O Hf O O O O O O O O O O O O O Hf O Hf Hf O Hf Hf O O O O Hf Hf O O O Hf O O Hf O Hf Hf Hf O O O Hf O O O O Hf O O La O La O Ca O O O Ca", "tags": "111010100110101011000100100011101000011111101111011010101000010100111010111121111111212121222221221212221222122122211111211122211122221122122121111111111", "positions_angstrom": [[7.209, 7.166, 13.615], [7.436, 9.468, 10.376], [2.515, 6.431, 10.57], [6.634, 8.382, 7.538], [7.903, 2.669, 18.895], [3.826, 2.789, 8.853], [7.684, 8.103, 11.204], [9.465, 2.589, 8.306], [0.504, 2.255, 7.842], [0.113, 3.531, 11.86], [2.171, 7.615, 9.453], [0.215, 10.23, 7.8], [5.269, 8.277, 12.205], [9.564, 5.928, 6.118], [6.378, 10.407, 11.2], [0.152, 10.073, 6.164], [1.898, 1.935, 13.18], [8.046, 4.302, 10.855], [8.408, 1.641, 5.869], [4.251, 2.934, 7.313], [5.741, 6.997, 7.54], [2.285, 6.819, 16.015], [5.97, 5.375, 7.461], [7.142, 5.053, 6.397], [8.971, 4.832, 13.284], [5.689, 0.572, 6.131], [8.088, 7.968, 6.995], [10.138, 7.206, 8.429], [9.903, 0.796, 10.599], [0.918, 5.854, 10.46], [6.509, 4.673, 10.516], [8.391, 1.663, 7.504], [3.818, 3.692, 10.198], [6.766, 9.087, 8.98], [2.854, 0.858, 6.177], [1.548, 0.157, 5.505], [4.211, 0.313, 5.461], [0.951, 0.639, 10.027], [0.533, 7.35, 9.75], [7.187, 3.238, 15.144], [5.305, 3.611, 10.924], [8.15, 0.317, 14.157], [3.548, 5.296, 10.019], [4.683, 4.481, 7.014], [1.565, 5.329, 16.156], [6.613, 7.34, 12.159], [6.138, 5.956, 11.441], [9.398, 2.19, 9.883], [3.076, 2.492, 6.252], [6.566, 3.63, 18.856], [10.091, 0.631, 12.225], [6.43, 4.784, 8.897], [0.034, 8.266, 10.932], [9.149, 4.119, 7.909], [8.983, 3.769, 12.074], [2.651, 0.53, 7.787], [2.64, 7.07, 12.027], [9.586, 7.378, 6.896], [9.504, 0.503, 5.47], [8.792, 3.213, 5.47], [6.974, 1.133, 5.28], [2.617, 3.053, 11.034], [6.045, 9.573, 6.625], [5.222, 9.888, 12.213], [5.433, 1.809, 7.168], [8.686, 4.574, 6.416], [8.797, 10.253, 10.109], [9.175, 1.34, 13.421], [1.672, 3.293, 12.342], [1.196, 0.878, 8.421], [4.634, 2.326, 14.528], [10.424, 8.464, 5.998], [8.574, 10.588, 18.43], [5.052, 3.037, 18.767], [1.169, 5.39, 17.778], [9.029, 4.033, 15.222], [9.976, 1.42, 20.699], [9.935, 1.892, 18.312], [4.673, 7.73, 18.767], [6.952, 5.012, 18.18], [6.564, 9.968, 18.222], [9.508, 6.013, 17.814], [1.27, 8.728, 15.58], [6.483, 1.42, 14.915], [6.476, 5.199, 22.088], [1.136, 7.849, 18.963], [4.727, 9.151, 22.452], [0.801, 0.275, 18.624], [4.728, 7.783, 20.982], [8.405, 5.837, 16.236], [2.972, 3.948, 20.502], [6.476, 6.667, 20.693], [9.979, 3.948, 20.505], [9.976, 5.197, 22.09], [2.974, 1.419, 20.696], [10.061, 9.152, 18.277], [4.723, 3.902, 22.452], [1.229, 9.148, 22.454], [3.952, 5.446, 18.059], [9.975, 6.667, 20.697], [9.885, 2.297, 14.488], [1.228, 3.901, 22.464], [1.225, 1.09, 22.514], [8.226, 1.094, 22.513], [2.688, 4.15, 16.1], [8.222, 6.346, 22.511], [6.483, 3.946, 20.504], [4.727, 1.092, 22.506], [1.179, 2.792, 18.914], [4.726, 2.533, 20.981], [6.483, 9.196, 20.498], [3.411, 0.882, 13.77], [1.225, 7.782, 20.979], [1.225, 6.344, 22.511], [8.227, 7.784, 20.98], [2.804, 7.146, 18.094], [4.84, 10.599, 18.885], [0.341, 5.187, 15.166], [9.689, 3.412, 17.089], [2.722, 9.058, 17.23], [9.976, 10.444, 22.085], [2.928, 10.601, 18.489], [3.096, 1.727, 17.444], [10.235, 7.557, 16.845], [2.978, 6.668, 20.697], [6.478, 10.448, 22.084], [9.978, 9.197, 20.498], [8.605, 7.56, 18.83], [5.834, 6.54, 17.455], [2.265, 4.556, 13.143], [1.225, 2.535, 20.988], [8.228, 2.537, 20.986], [2.975, 10.444, 22.083], [8.231, 3.902, 22.463], [0.187, 8.106, 14.057], [8.263, 2.356, 12.486], [2.975, 5.196, 22.088], [6.48, 1.418, 20.694], [-0.149, 9.898, 16.339], [4.728, 6.344, 22.514], [8.229, 9.151, 22.455], [2.965, 3.58, 18.111], [2.975, 9.196, 20.497], [5.438, 10.503, 13.72], [8.453, 8.281, 15.079], [3.716, 10.468, 11.962], [4.385, 4.663, 14.297], [2.4, 9.87, 14.43], [1.628, 9.197, 12.098], [5.209, 6.118, 15.72], [6.449, 0.672, 16.66], [6.716, 8.354, 17.034], [0.517, 6.148, 12.883]]}, "run_times": ["melt and quench of 2 cells with the learned potential PET-MAD, 64 runs (153 atoms): 2,078 to 5,791 s each on 4 vCPUs (AMD EPYC, Intel Xeon).", "r²SCAN relaxation, 127 runs (153 atoms): 92 to 796 s each on 16 vCPUs (AMD EPYC, Intel Xeon).", "HSE06 single point, 4 runs (153 atoms): 467 to 1,190 s each on 16 vCPUs (AMD EPYC, Intel Xeon)."]}